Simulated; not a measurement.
{"formula": "W2C", "space_group": "Pbcn", "property": "plasma frequency and Fermi velocity", "method": {"name": "r²SCAN", "program": "The DFT code and BoltzTraP2 26.3.1", "known_error": "In our tests on 28 metals, its plasma frequencies missed the measured ones by 13% in the median and were mostly too high, most of all in the magnets Fe and FeSn, at 1.7 and 2.6 times the measured."}, "notes": ["BoltzTraP2 interpolated the bands from 1595 irreducible k-points. The sums over the Fermi surface are at 300 K, without spin–orbit coupling. The plasma frequency is Drude's, unscreened. All electrons are taken to have one mean free path λ, which isn't calculated. Correlations that make electrons heavier are left out."], "caution": "Some of these results are doubtful; see the notes after them.", "values": {"plasma_frequency_eV": 4.91, "rms_fermi_velocity_1e5_m_per_s": 4.99, "resistivity_times_mean_free_path_1e-16_ohm_m2": 11.0, "lowest_plasma_frequency_eV": 4.25, "highest_plasma_frequency_eV": 5.24, "resistivity_times_mean_free_path_along_best_axis_1e-16_ohm_m2": 9.72, "resistivity_times_mean_free_path_along_worst_axis_1e-16_ohm_m2": 14.6}, "structure": {"cell": {"a": 4.717, "b": 6.081, "c": 5.205}, "sites": [["W", "8d", 0.2443, 0.1236, 0.081], ["C", "4c", 0, 0.379, 0.25]], "relaxed_in": "r²SCAN", "starting_structure": "a calculated one from the Materials Project"}, "ground_state": {"method": "r²SCAN", "program": "dft", "energy_above_hull_meV_per_atom": 110, "magnetic_order": "none"}, "notes_on_the_results": {"notes": ["The plasma frequency is 5.24 eV along a, 5.17 along c and 4.25 along b, with a root mean square of 4.91.", "The resistivity times λ is 9.72 × 10⁻¹⁶ Ω m² along a, 9.98 along c and 14.6 along b, with a harmonic mean of 11.0.", "These figures aren't quite converged: between the two densest k-meshes that were used, the lowest, the middle and the highest plasma frequency differ by 0.09, 0.18 and 0.30 eV, and their root mean square by 4%."]}, "run_times": {"this_property": ["r²SCAN single point with band energies, 7 runs (12 atoms, 300 k-points): from 8 s (bands at 320 k-points) to 64 s (bands at 1,595 k-points) on 16 vCPUs, summing to 2.2 min.", "BoltzTraP2, band interpolation and Boltzmann transport, 4 runs (12 atoms, 8 bands): from 5 s (100 irreducible k-points) to 19 s (1,595 irreducible k-points) on 4 vCPUs (Intel Xeon), summing to 40 s.", "Together these used 38 vCPU-minutes."]}}